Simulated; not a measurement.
{"formula": "Sm2Rh3Ge", "space_group": "R-3m", "property": "relaxed structure and formation energy", "method": {"name": "r²SCAN", "program": "our DFT code", "known_error": "On compounds of trivalent lanthanides with 4f in the core in our tests, it missed measured volumes by 1.5% and five formation enthalpies by 0.1 eV per atom on average. Its competing phases and elements may have used one too. Put on one zero, their energies agreed within 0.13 meV per atom in nine of ten, but about one magnetic run in fifty ended in another state."}, "notes": ["A learned potential took the relaxation's first steps, and DFT finished it. No distortion of lower symmetry was looked for, except any that an order of spins or orbitals brings, so the crystal may be unstable against one.", "The hull is built from a list of measured and predicted phases of these elements, in the same method. Most of those were relaxed by a learned potential and then loosely by DFT, which in a few left the potential's cell as it was.", "The states at the Fermi level are averaged over about 0.1 eV.", "The formation energy is relative to rhombohedral Sm, fcc Rh and diamond Ge.", "Our list of phases has no other structure of this formula, so none was compared.", "Sm is calculated as trivalent, with its 4f electrons held in the core, so their moment and levels are left out. Its PAW file is pslibrary's, regenerated with an added f projector that was set by agreement with VASP.", "Holding 4f in the core leaves false steps in formation energy from one lanthanide to the next. The energy above the hull mostly cancels these steps. A frozen 4f shell overstates the lanthanides' contraction. In our r²SCAN tests against measured cells, insulators' volumes were typically 2% too large with Pr or Nd and 1 to 2% too small with Dy to Tm, against 0.5% too large with Y, La or Lu."], "values": {"formation_energy_eV_per_atom": -0.905, "energy_above_hull_meV_per_atom": 0, "band_gap_eV": 0.0, "states_at_fermi_level_per_eV_per_atom": 0.52, "unenhanced_sommerfeld_coefficient_mJ_per_K2_per_mol_of_atoms": 1.22, "density_g_per_cm3": 10.44, "volume_Å3_per_atom": 18.08, "magnetic_order_without_4f_moments": "none", "dimensions_of_bonding": 3, "is_polar": false, "nearest_neighbours_Å": {"Rh–Ge": 2.56, "Sm–Rh": 2.92}, "neighbours": {"Sm": "9 Rh (3 at 2.92 and 6 at 3.20 Å), 4 Sm (1 at 3.06 and 3 at 3.37 Å) and 3 Ge at 3.28 Å", "Rh": "2 Ge at 2.56 Å, 4 Rh at 2.81 Å and 6 Sm (2 at 2.92 and 4 at 3.20 Å)", "Ge": "6 Rh at 2.56 Å and 6 Sm at 3.28 Å [icosahedron]"}, "lowest_mixture_of_other_formulas": [{"formula": "Sm4Rh4Ge3", "space_group": "C2/c", "share_of_atoms": 0.458, "formation_energy_eV_per_atom": -0.994, "structure_is_by_analogy": true}, {"formula": "SmRh2", "space_group": "Fd-3m", "share_of_atoms": 0.375, "formation_energy_eV_per_atom": -0.754, "structure_is_from": "the Materials Project"}, {"formula": "SmRh2Ge", "space_group": "P6_3/mmc", "share_of_atoms": 0.167, "formation_energy_eV_per_atom": -0.918, "structure_is_by_analogy": true}], "energy_above_that_mixture_meV_per_atom": -14}, "structure": {"cell": {"a": 5.621, "c": 11.892}, "sites": [["Sm", "6c", 0, 0, 0.3712], ["Rh", "9d", 0.5, 0, 0.5], ["Ge", "3a", 0, 0, 0]], "relaxed_in": "r²SCAN", "before_relaxation": {"source": "a calculated one from the Materials Project", "space_group": "R-3m", "cell": {"a": 5.628, "c": 11.897}, "sites": [["Sm", "6c", 0, 0, 0.3712], ["Rh", "9d", 0.5, 0, 0.5], ["Ge", "3a", 0, 0, 0]]}}, "notes_on_the_results": {"notes": ["The relaxed crystal is itself among the listed phases, one from the Materials Project, and the Materials Project or the COD lists a sample in its space group.", "No lower state came from starting with parallel spins."]}, "run_times": {"relaxation_and_ground_state": ["The learned potential PET-OMat, first guess at the structure, which DFT may not use (6 atoms): 8 s on 4 vCPUs (AMD EPYC).", "Our DFT code, r²SCAN single point, 5 runs (6 atoms): from 7 s (80 k-points, spin-polarised) to 20 s (10×10×10 k-mesh) on 4 vCPUs, summing to 57 s.", "Our DFT code, r²SCAN relaxation (6 atoms, 7×7×7 k-mesh, 6 steps): 16 s on 4 vCPUs (Intel Xeon Platinum 8488C).", "Our DFT code, r²SCAN single point with band energies (6 atoms, 500 k-points, bands at 247 k-points): 26 s on 4 vCPUs (Intel Xeon).", "Together these used 7.1 vCPU-minutes."]}}